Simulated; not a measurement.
{"subject": "Segregation of F as an interstitial to the coincidence interface of B20 CoSi(001) with Ti-terminated TiN(111)", "series": ["Guests as interstitials at the coincidence interface of B20 CoSi(001) with Ti-terminated TiN(111), in which the guest changes", "F as an interstitial at the interfaces of CoSi (B20), in which the other material or the faces that meet changes"], "method": "Plane-wave PAW r²SCAN, at a cutoff of 570 eV, with no spin–orbit coupling, zero-point energy or entropy. The periodic cell has 249 sites and one guest for every 1.15 nm² of the interface, 8.8 Å from its images. Its size is fixed, and its second interface, whose atoms are held, is 13.7 Å away across the CoSi. The learned potential PET-MAD proposed forms at the interface from 66 starts. r²SCAN relaxed 6 of those forms, mostly the likeliest to be lowest. The perfect crystal, in a cell of 128 sites, was searched likewise. Throughout, the perfect crystal included, the guest is an added atom. It may prefer another sort of site, which isn't compared here. A guest beside a vacancy wasn't tried, and a large one may lie lower there. Nor was it tried on the sites of the TiN or inside that, where it may lie lower. Relaxations ran to 0.015 eV/Å, looser than the program's default, on 3 k-points with a Gaussian smearing of 0.25 eV. Each energy is a single point on 22 k-points, at a smearing of 0.15 eV, with a search for lower electronic states, extrapolated to no smearing. In those the program solves a few k-points and interpolates to the rest, which isn't its default, and the search's trials take a coarser mesh. The other cells' meshes are about as dense. The other methods are such single points on r²SCAN's lowest structures, scaled to their own volume of CoSi: PBEsol (510 eV, lengths × 1.0007) and RPBE (510 eV, lengths × 1.0174). Neighbours are an element's atoms up to 1.25 times as far as its nearest. A segregation energy is a form's energy less that of the guest's lowest form in the perfect crystal, so a negative one means that the interface binds it. Whether the guest would dissolve or precipitate isn't tested.", "known_errors": "In our tests on 6 cases at interfaces, twice the area moved the lowest segregation energy by 0.04 eV on average (8% of the mean size, and at most 0.11 eV), and the change in the work of separation by 0.07 eV on average (8% of the mean size, and at most 0.18 eV). Harder searches on other potentials found a form over 0.05 eV lower, in the bulk or at the interface, in none of 20 random cases, and on the faces in 4 of 20. None of those tests had a compound wire or SiO2. An added guest in a conducting compound has many forms. ", "lab_check": "Too few measurements could be compared to pass or fail our segregation energies at interfaces. Against the only one, a loosely measured enthalpy at Al's interface with Al₂O₃, r²SCAN bound the guest too weakly, by 57% of the measured size.", "clean_interface": {"method": "r²SCAN", "surface_cells_of_wire_and_partner": [6, 15], "angle_between_their_shortest_lattice_vectors_deg": 0.0, "wire_strain_percent": 0, "partner_principal_strains_percent": [1.5, -2.4], "wire_thickness_A": 13.7, "partner_thickness_A": 9.4, "wire_atoms_in_a_full_layer": 24, "wire_atoms_added_at_the_interface": 0, "wires_outer_layers": [{"atoms": 24, "spacing_from_the_partners_first_layer_A": 2.4}], "pairs_across_the_interface": {"Co-N": {"shortest_A": 3.25}, "Co-Ti": {"shortest_A": 2.31, "within_3.43_A": {"pairs_per_nm2": 25.2, "mean_A": 2.88}}, "Si-N": {"shortest_A": 3.25}, "Si-Ti": {"shortest_A": 2.39, "within_3.25_A": {"pairs_per_nm2": 22.6, "mean_A": 2.79}}}, "work_of_separation_J_m2": 3.92, "work_of_parting_one_layer_within_the_wire_J_m2": 3.14, "doubts": ["Some of these results are doubtful; see the notes after them."], "found_by": "learned potentials' searches over translations and the number of the wire's formula units, with the lowest forms relaxed in r²SCAN. The orientation and termination were chosen, and the interface was kept sharp.", "notes_on_the_results": {"doubts": ["It has an electronic state 0.20 eV a cell below the one in which it was relaxed."]}}, "doubts": ["Some of these results are doubtful; see the notes after them."], "in_the_perfect_crystal": [{"form": "interstitial", "r²SCAN": {"nearest_site_of_the_clean_cell_A": 1.19, "guest_to_neighbours_A": {"Si": [1.71, 2.02], "Co": [1.89, 1.96]}, "guest_Voronoi_volume_A3": 8.9, "largest_move_of_the_host_A": 0.53, "guest_Bader_charge_e": -0.97, "guest_Hirshfeld_moment_muB": 0.06}, "PBEsol": {"guest_Hirshfeld_moment_muB": 0.03}, "RPBE": {"guest_Hirshfeld_moment_muB": 0.04}}], "at_the_interface": [{"form": "interstitial, 0.3 Å from the plane, towards the TiN", "such_places_per_nm2": 0.87, "r²SCAN": {"nearest_site_of_the_clean_cell_A": 1.77, "guest_to_neighbours_A": {"Ti": [1.94, 1.98, 2.03], "Si": [2.29, 2.62], "N": [2.45, 2.54, 2.6]}, "guest_Voronoi_volume_A3": 10.4, "largest_move_of_the_host_A": 0.53, "guest_Bader_charge_e": -0.84, "guest_Hirshfeld_moment_muB": 0.0, "segregation_energy_eV": -4.84}, "PBEsol": {"guest_Hirshfeld_moment_muB": 0.0}, "RPBE": {"guest_Hirshfeld_moment_muB": 0.0}}, {"form": "interstitial, on the plane", "such_places_per_nm2": 0.87, "r²SCAN": {"nearest_site_of_the_clean_cell_A": 1.58, "guest_to_neighbours_A": {"Ti": [2.04, 2.05, 2.05], "Co": [2.32], "N": [2.7, 2.7, 2.75], "Si": [2.79, 2.85, 2.91, 3.08]}, "guest_Voronoi_volume_A3": 11.7, "largest_move_of_the_host_A": 1.43, "guest_Bader_charge_e": -0.84, "guest_Hirshfeld_moment_muB": 0.02, "segregation_energy_eV": -4.65}}, {"form": "interstitial, 0.3 Å from the plane, towards the TiN", "such_places_per_nm2": 0.87, "r²SCAN": {"nearest_site_of_the_clean_cell_A": 1.79, "guest_to_neighbours_A": {"Ti": [1.94, 1.98, 2.02], "Co": [2.31, 2.79], "N": [2.48, 2.59, 2.64], "Si": [2.54, 2.94, 2.99]}, "guest_Voronoi_volume_A3": 10.3, "largest_move_of_the_host_A": 0.27, "guest_Bader_charge_e": -0.83, "guest_Hirshfeld_moment_muB": 0.01, "segregation_energy_eV": -4.63}}, {"form": "interstitial, 0.3 Å from the plane, towards the TiN", "such_places_per_nm2": 0.87, "r²SCAN": {"nearest_site_of_the_clean_cell_A": 1.72, "guest_to_neighbours_A": {"Ti": [1.93, 1.99, 2.02], "Si": [2.37, 2.62], "N": [2.51, 2.52, 2.57]}, "guest_Voronoi_volume_A3": 10.3, "largest_move_of_the_host_A": 0.33, "guest_Bader_charge_e": -0.83, "guest_Hirshfeld_moment_muB": 0.0, "segregation_energy_eV": -4.56}}, {"form": "interstitial, 0.3 Å from the plane, towards the TiN", "such_places_per_nm2": 0.87, "r²SCAN": {"nearest_site_of_the_clean_cell_A": 1.73, "guest_to_neighbours_A": {"Ti": [1.97, 2.01, 2.05], "Co": [2.1, 2.55], "N": [2.46, 2.62, 2.71]}, "guest_Voronoi_volume_A3": 10.3, "largest_move_of_the_host_A": 0.34, "guest_Bader_charge_e": -0.83, "guest_Hirshfeld_moment_muB": 0.0, "segregation_energy_eV": -4.46}}, {"form": "interstitial, on the plane", "such_places_per_nm2": 0.87, "r²SCAN": {"nearest_site_of_the_clean_cell_A": 1.64, "guest_to_neighbours_A": {"Ti": [2.0, 2.03, 2.08], "Si": [2.02], "N": [2.27], "Co": [2.56, 2.62, 2.94, 3.2]}, "guest_Voronoi_volume_A3": 10.1, "largest_move_of_the_host_A": 0.39, "guest_Bader_charge_e": -0.88, "guest_Hirshfeld_moment_muB": 0.0, "segregation_energy_eV": -4.21}}], "lowest_form": {"segregation_energy_eV": {"r²SCAN": -4.84, "PBEsol": -4.92, "RPBE": -4.61}, "agreement": "The methods agree on the sign. In r²SCAN, PBEsol and RPBE the interface binds the guest. They span 0.31 eV, or 6% of the largest."}, "cohesion": {"method": "The cell is parted between its two materials by 13 Å of vacuum, with a dipole correction, and relaxed. The change in the work of separation is the guest's energy on the faces less that in its lowest form at the interface (Rice and Wang's measure), so a positive one strengthens it and a negative one embrittles it. This is ideal brittle parting, with no plasticity, and it matters only as far as the guest gathers there. r²SCAN relaxed 5 of the potential's forms on the faces. The two materials stay joined at the cell's second interface.", "lab_check": "This sort missed its lab check, of the sign of a guest's effect on adhesion. With the guest in the lowest form that counted on either face, r²SCAN (in some cases r²SCAN+rVV10) had the right sign in 12 of 13 cases where it lowers a measured adhesion, and in 6 of 11 where it raises one (3 of 11 before we found values on oxides' faces unsound, and stopped counting them). With the guest kept on the wire's face those were 9 of 13 and 9 of 11. Most of the measurements are loose, and a bare face can be far more reactive than a real one.", "doubts": ["Some of these results are doubtful; see the notes after them."], "with_the_guest_on_the_face_of_the_wire": {"form": "added, 1.8 Å beyond the outermost plane of the face of CoSi", "r²SCAN": {"guest_to_neighbours_A": {"Si": [1.63]}, "largest_move_of_the_host_A": 0.16, "guest_Bader_charge_e": -0.89, "guest_Hirshfeld_moment_muB": 0.01, "change_in_work_function_eV": 0.26, "segregation_energy_eV": -6.44}, "PBEsol": {"guest_Hirshfeld_moment_muB": 0.0}, "RPBE": {"guest_Hirshfeld_moment_muB": 0.01}, "change_in_work_of_separation_eV_per_guest": {"r²SCAN": -1.6, "PBEsol": -1.75, "RPBE": -1.91}, "at_this_coverage": {"r²SCAN": {"J_m2": -0.22, "percent_of_the_clean_work": -5.7}}, "agreement": "The methods agree on the sign. In r²SCAN, PBEsol and RPBE it lowers the work of this parting, which isn't the easiest. They span 0.31 eV, or 16% of the largest."}, "with_the_guest_on_the_face_of_the_other_material": {"form": "added, 1.2 Å beyond the outermost plane of the face of TiN", "r²SCAN": {"guest_to_neighbours_A": {"Ti": [2.12, 2.12, 2.15], "N": [2.9, 2.9, 2.96]}, "largest_move_of_the_host_A": 0.03, "guest_Bader_charge_e": -0.83, "guest_Hirshfeld_moment_muB": 0.05, "change_in_work_function_eV": -0.05, "segregation_energy_eV": -8.06}, "PBEsol": {"guest_Hirshfeld_moment_muB": 0.04}, "RPBE": {"guest_Hirshfeld_moment_muB": 0.04}, "change_in_work_of_separation_eV_per_guest": {"r²SCAN": -3.22, "PBEsol": -3.2, "RPBE": -3.22}, "at_this_coverage": {"r²SCAN": {"J_m2": -0.45, "percent_of_the_clean_work": -11.4}}, "agreement": "The methods agree on the sign. In r²SCAN, PBEsol and RPBE it lowers the work of separation of the interface. They span 0.02 eV, or 1% of the largest."}, "notes_on_the_results": {"doubts": ["In r²SCAN, PBEsol and RPBE, on the faces, the cell without the guest is magnetic, and the guest can change its moments.", "The clean CoSi parts more easily within itself, so this isn't where the joint would break, and its own atoms may also gain by staying on the other face."]}}, "structure": {"about": "The lowest form at the interface, relaxed in r²SCAN, in Å, from the guest outwards. The interface is normal to z.", "cell": [[8.764, 0.0, 0.0], [-4.382, 13.147, 0.0], [-0.73, 0.115, 23.059]], "atoms": "F 0.00 0.00 0.00; Ti -1.48 -1.05 0.70; Ti 1.57 -0.94 0.75; Ti 0.06 1.93 0.63; Si -0.05 -0.49 -2.23; N -1.37 0.85 1.84; N 1.54 0.91 1.81; N 0.07 -1.81 1.87; Si 1.38 1.59 -1.56; Co -2.31 -0.46 -1.48; Co 2.32 -0.51 -1.47; Co -0.88 1.64 -2.31; Ti 0.06 0.03 3.05; Si 1.37 -2.61 -1.33; Ti -2.78 1.79 0.79; Ti 2.97 1.75 0.56; Co -0.89 -2.71 -2.10; Ti 0.07 -3.59 0.65; N -2.88 -1.79 1.89; Si -3.20 1.59 -1.58; N 3.03 -1.78 1.83; N 0.07 3.57 1.86; Co 1.29 -1.81 -3.53; Ti -2.87 -0.02 3.03; Si 0.01 3.81 -1.87; Ti 3.04 0.01 3.00; Ti -1.38 2.65 3.05; Si 2.14 0.34 -3.67; Ti 1.55 2.63 3.01; Si -2.22 0.36 -3.66; Si -3.14 -2.59 -1.39; Ti -1.37 -2.66 3.10; Ti 1.54 -2.64 3.07; Co -2.20 3.62 -1.37; Co 0.01 0.38 -4.49; Co 3.47 1.64 -2.42; Co 2.26 3.72 -1.38; N -1.39 -0.88 4.28; Ti 4.47 -0.91 0.55; Co 1.26 2.62 -3.58; N 0.08 1.77 4.27; N 1.56 -0.87 4.28; Ti -2.82 -3.60 0.83; Ti 3.00 -3.52 0.65; N -4.30 0.86 1.75; Ti -1.41 4.48 0.66; Ti 1.54 4.45 0.75; Si -0.87 -1.87 -4.35; Si 4.35 -0.48 -2.24; N -2.85 3.57 1.83; Co 3.47 -2.74 -2.25; N 3.01 3.52 1.81; N 1.54 -4.34 1.90; N -1.37 -4.43 1.92; Co -3.08 -1.82 -3.55; Si -0.85 2.55 -4.40; Si -0.02 -4.97 -1.73; Co -3.10 2.58 -3.62; N -2.85 1.75 4.27; Co -2.25 -4.84 -1.25; N 3.01 1.75 4.25; Co 2.21 -4.96 -1.24; N 0.09 -3.51 4.33; Ti 1.53 0.86 5.48; Si 2.13 -4.07 -3.47; Si -2.20 -4.04 -3.47; Ti -1.39 0.88 5.53; Ti 0.10 -1.76 5.53; Ti -4.32 2.62 2.99; Co 0.02 -3.99 -4.36; Si 3.52 -1.86 -4.39; Ti 4.44 -2.62 3.06; Ti 0.07 5.27 3.07; Ti 0.07 -5.25 3.11; Co -2.18 -0.55 -5.75; Co 2.20 -0.54 -5.76; Si 1.32 1.72 -5.80; Si -4.39 3.82 -2.12; Ti -4.31 4.44 0.58; Si 3.52 2.55 -4.46; N 4.46 -0.88 4.29; Si -2.20 4.70 -3.52; Si 2.16 4.72 -3.53; N -2.85 -3.53 4.35; Co -4.36 0.39 -4.51; Si 1.36 6.00 -1.34; N -1.39 4.39 4.32; Ti 1.52 -6.07 0.84; N 1.54 4.39 4.32; N 3.01 -3.52 4.34; Ti -1.38 -6.16 0.69; Co -0.87 5.96 -2.11; Si 1.32 -2.69 -5.74; Ti -2.85 -1.77 5.55; Co 0.02 4.79 -4.40; N 4.45 -4.39 1.87; Ti 3.01 -1.76 5.54; Ti 0.09 3.50 5.54; N -1.39 6.18 1.87; Si -0.05 -0.48 -6.61; N 1.54 6.17 1.91; N 0.11 0.02 6.69; Ti -2.85 5.26 3.07; Si -3.03 5.86 -1.32; Si -3.05 1.71 -5.81; Si 4.36 -4.86 -1.91; Ti 3.03 -5.25 3.10; Co -0.91 1.67 -6.65; Si -3.06 -2.69 -5.74; Ti -4.28 0.86 5.52; Ti -2.85 3.49 5.55; Co 1.27 -6.19 -3.38; Co -0.91 -2.72 -6.60; Ti 3.00 3.50 5.54; Co -2.19 3.87 -5.70; Co 2.19 3.88 -5.70; Ti -1.38 -4.38 5.60; Ti 1.54 -4.41 5.56; N -1.38 2.58 6.71; N -2.85 -0.02 6.76; N 3.01 -0.05 6.71; N 1.54 2.62 6.72; Co 4.41 -3.99 -4.37; N -1.37 -2.63 6.76; N 1.55 -2.59 6.74; N -4.30 4.37 4.30; Si -0.86 -6.22 -4.26; Ti 4.46 -6.11 0.66; Si -0.04 3.91 -6.55; N -1.38 -6.16 4.34; N 1.55 -6.14 4.35; Co 3.46 1.67 -6.66; N -4.31 6.13 1.88; Co -2.18 -4.91 -5.63; Co 2.19 -4.92 -5.62; Co -4.36 4.79 -4.40; Si 4.33 -0.48 -6.62; Co 3.46 -2.72 -6.61; Ti -1.34 -0.82 7.79; Si -0.04 -4.86 -6.50; Ti 0.08 1.76 7.92; Ti 1.55 -0.80 7.94; Co 1.27 -1.81 -7.90; Co -5.27 5.96 -2.13; Si 2.14 0.34 -7.99; Si -2.24 0.35 -7.98; Si 3.52 -6.23 -4.25; Ti -5.75 5.25 3.07; N -4.30 2.57 6.74; Co 1.26 2.58 -7.92; Ti -1.37 6.14 5.61; Ti 4.48 -4.40 5.64; Si 1.33 6.11 -5.68; Ti 1.53 6.13 5.61; Ti 2.99 1.68 7.77; Ti 5.91 -5.28 3.10; N 4.48 -2.64 6.81; N 0.12 -5.22 6.80; N 0.09 5.24 6.80; Ti -2.83 1.71 7.94; Ti 0.10 -3.47 7.90; Co -3.12 -1.80 -7.89; N 4.46 -6.14 4.36; Si -4.42 3.91 -6.56; Co 0.00 0.39 -8.85; Si -3.05 6.11 -5.68; Co -3.12 2.58 -7.92; Co -0.93 6.05 -6.56; Si -0.87 -1.84 -8.75; N -2.85 5.23 6.80; Co 5.66 -6.18 -3.42; Ti -1.38 4.31 7.86; N -2.83 -5.26 6.86; Ti -4.30 -0.89 7.97; Ti 2.97 -3.49 7.88; Si 2.13 -4.04 -7.89; Si -2.25 -4.04 -7.88; N 3.00 -5.29 6.82; Si -0.87 2.52 -8.79; Si 4.33 -4.87 -6.49; Ti -2.81 -3.49 8.04; Ti 1.54 4.32 8.03; Ti -4.30 6.12 5.60; Si 2.15 4.72 -7.91; Si -2.24 4.73 -7.92; Co 0.01 -3.98 -8.75; Si 3.49 -1.85 -8.77; Si 3.51 2.53 -8.79; Co 4.38 0.40 -8.86; Co -0.83 0.46 9.85; Co -0.01 4.76 -8.77; Ti -4.33 4.28 7.95; Co 1.27 -6.18 -7.83; Ti -1.31 -6.18 7.83; Ti 1.52 -6.19 7.97; N -5.77 5.19 6.79; Si -1.75 -1.80 10.00; Co -2.18 -0.53 -10.10; Co 2.18 -0.54 -10.12; Co -5.30 6.05 -6.56; Si 1.41 0.58 10.32; Si 1.32 1.70 -10.21; Si -1.59 2.76 9.94; Si 2.83 -1.75 9.92; Co 3.65 0.57 9.85; Co 4.37 -3.98 -8.74; Si 1.31 -2.67 -10.19; Si -0.86 -6.22 -8.67; Si 2.79 2.89 9.93; Co 0.53 -1.66 10.62; Co -0.88 -3.95 10.00; Si -3.07 1.71 -10.21; Si -3.08 -2.66 -10.10; Co -4.38 4.77 -8.78; Si -2.98 0.47 10.53; Co 2.20 3.85 -10.07; Co -2.20 3.85 -10.07; Si -0.03 -0.48 -11.00; Ti 4.47 -6.14 8.07; Co 0.55 2.78 10.73; Si 1.42 -3.89 10.31; Co -0.93 1.67 -11.03; Co -0.69 5.02 9.99; Si 3.50 -6.23 -8.69; Co -0.90 -2.71 -10.94; Co -2.18 -4.91 -9.98; Co 2.18 -4.91 -10.01; Co 3.76 -3.91 10.02; Co 5.64 -6.18 -7.82; Si -0.05 3.91 -10.93; Co -3.87 -1.67 10.85; Co -3.82 2.78 10.71; Co 3.44 1.67 -11.08; Si 1.31 6.08 -10.02; Si 4.29 -0.46 -10.99; Co 3.41 -2.75 -11.03; Si 1.42 4.92 10.73; Si -0.03 -4.87 -10.86; Si -2.98 -3.92 10.83; Si -1.82 -6.01 10.16; Si -2.95 4.93 10.52; Si 2.81 -6.00 10.12; Si -3.07 6.10 -10.11; Co -5.15 5.11 9.98; Co 0.55 -6.00 10.80; Si -4.41 3.93 -10.95; Co -0.96 6.03 -10.90; Si 4.29 -4.85 -10.83; Co 4.88 -6.04 11.01; Co -5.31 6.06 -10.86"}, "notes_on_the_results": {"doubts": ["r²SCAN gives CoSi moments here that are probably that functional's error, and which have moved its values at such interfaces by up to about 30%. So the other methods are the better guide.", "In r²SCAN, in the perfect crystal, the final single point has forces of up to 0.46 eV/Å, so the form may lie somewhat lower.", "In r²SCAN, at the interface, the cell without the guest is magnetic, which may be an artefact."]}, "run_times": ["relaxations with the learned potential PET-MAD, which propose the guest's sites, 4 runs (128 to 249 atoms): 311 to 1,072 s each on 16 vCPUs (AMD EPYC).", "r²SCAN relaxation, 7 runs (128 to 129 atoms): 208 to 440 s each on 8 vCPUs (AMD EPYC, Intel Xeon).", "r²SCAN single point, with a search for lower electronic states, in the DFT code (128 atoms): 631 s on 16 vCPUs (Intel Xeon).", "r²SCAN single point, with a search for lower electronic states, in the DFT code (129 atoms): 66 s on one H100.", "PBEsol stresses of the perfect crystal, for its lattice, in the DFT code (8 atoms): 11 s on 16 vCPUs (AMD EPYC).", "PBEsol single point, with a search for lower electronic states, in the DFT code (129 atoms): 30 s on one H100.", "PBEsol single point, with a search for lower electronic states, in the DFT code, 6 runs (128 to 250 atoms): 31 to 84 s each on one H200.", "RPBE stresses of the perfect crystal, for its lattice, in the DFT code (8 atoms): 11 s on 16 vCPUs (AMD EPYC).", "RPBE single point, with a search for lower electronic states, in the DFT code (129 atoms): 34 s on one H100.", "RPBE single point, with a search for lower electronic states, in the DFT code, 6 runs (128 to 250 atoms): 27 to 86 s each on one H200.", "r²SCAN relaxation, 9 runs (249 to 250 atoms): 260 to 998 s each on 16 vCPUs (AMD EPYC).", "r²SCAN single point, with a search for lower electronic states, in the DFT code, 11 runs (249 to 250 atoms): 103 to 340 s each on one H200.", "r²SCAN relaxation, 8 runs (249 to 250 atoms): 57 to 103 s each on one H200."]}